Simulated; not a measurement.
{"formula": "Na2MnGeO4", "space_group": "Pc", "property": "relaxed structure and formation energy", "method": {"name": "r²SCAN+U (U = 1.7 eV on Mn)", "program": "dft", "known_error": "On oxides and halides with a U in our tests, it missed measured formation enthalpies by 0.03 eV per atom and volumes by 1% on average. Its competing phases and elements may have used any of our builds. Put on one zero, their energies agreed within 0.13 meV per atom in nine of ten, but about one magnetic run in fifty ended in another state."}, "notes": ["A learned potential took the relaxation's first steps, and DFT finished it. No distortion of lower symmetry was looked for, except any that an order of spins or orbitals brings, so the crystal may be unstable against one.", "The hull is built from a list of measured and predicted phases of these elements, in the same method. Most of those were relaxed by a learned potential and then loosely by DFT, which in a few left the potential's cell as it was.", "The energies of the metals with a U, and of O₂, F₂ and Cl₂, each have a shift that is fitted to measured formation enthalpies.", "A label such as Na1 counts that element's sites, in the structure's order.", "The formation energy is relative to bcc Na, Mn's fitted energy, diamond Ge and O₂'s fitted energy.", "Our list of phases has no other structure of this formula, so none was compared.", "Its gap is called direct or indirect in the zone of the magnetic cell, which is twice as large as the crystal's primitive cell and folds its bands.", "In our tests on oxides of divalent Mn or Ni, the gap in r²SCAN with a U was mostly too narrow, by up to 1.8 eV.", "r²SCAN+U can choose the wrong magnetic order, or give one to a crystal that really has none."], "structure": {"cell": {"a": 5.41, "b": 5.768, "c": 8.92, "beta": 127.16}, "sites": [["Na", "2a", 0, 0.1676, 0], ["Na", "2a", 0.2529, 0.3226, 0.7555], ["Mn", "2a", 0.7383, 0.32, 0.2478], ["Ge", "2a", 0.4872, 0.1813, 0.5021], ["O", "2a", 0.1435, 0.1995, 0.4823], ["O", "2a", 0.4131, 0.3004, 0.2967], ["O", "2a", 0.5941, 0.1125, 0.0217], ["O", "2a", 0.7799, 0.336, 0.7054]], "relaxed_in": "r²SCAN+U (U = 1.7 eV on Mn)", "before_relaxation": {"source": "a calculated one from the Open Quantum Materials Database", "space_group": "Pc", "cell": {"a": 5.38, "b": 5.736, "c": 8.94, "beta": 126.95}, "sites": [["Na", "2a", 0, 0.1732, 0], ["Na", "2a", 0.2503, 0.3185, 0.7541], ["Mn", "2a", 0.7373, 0.3193, 0.2472], ["Ge", "2a", 0.4861, 0.1811, 0.5012], ["O", "2a", 0.1394, 0.1975, 0.4828], ["O", "2a", 0.4076, 0.3036, 0.2945], ["O", "2a", 0.5932, 0.1155, 0.0187], ["O", "2a", 0.7816, 0.3347, 0.706]]}}, "values": {"formation_energy_eV_per_atom": -2.025, "energy_above_hull_meV_per_atom": 0, "band_gap_eV": 2.4, "gap_is_direct": true, "least_direct_gap_eV": 2.4, "density_g_per_cm3": 3.56, "volume_Å3_per_atom": 13.86, "magnetic_order": "antiferromagnetic", "kind_of_order_is_decided_in_this_method": true, "net_moment_μB_per_formula_unit": 0.0, "dimensions_of_bonding": 3, "is_polar": true, "nearest_neighbours_Å": {"Ge–O": 1.76, "Mn–O": 2.03, "Na–O": 2.25}, "neighbours": {"Na1": "4 O (1 at 2.29, 1 at 2.33 and 2 at 2.34 Å) [NaO₄ tetrahedron, angles 104 to 129°; 1 more O at 3.12 Å]", "Na2": "4 O at 2.25 to 2.32 Å [NaO₄ tetrahedron, angles 105 to 119°]", "Mn": "4 O (1 at 2.03, 1 at 2.05 and 2 at 2.06 Å) [MnO₄ tetrahedron, angles 107 to 114°]", "Ge": "4 O (3 at 1.76 and 1 at 1.77 Å) [GeO₄ tetrahedron]", "O1, O2, O3 and O4": "1 Ge at 1.76 to 1.77 Å, 1 Mn at 2.03 to 2.06 Å and 2 Na at 2.25 to 2.34 Å"}, "shortest_distances_of_other_pairs_Å": {"Na–Ge": 3.29, "Na–Mn": 3.31, "Na–Na": 3.32, "Mn–Ge": 3.33}, "lowest_mixture_of_other_formulas": [{"formula": "Na2GeO3", "space_group": "Cmc2_1", "share_of_atoms": 0.75, "formation_energy_eV_per_atom": -2.022, "structure_is_from": "the Materials Project"}, {"formula": "MnO", "space_group": "Fm-3m", "share_of_atoms": 0.25, "formation_energy_eV_per_atom": -1.97, "structure_is_from": "the Materials Project"}], "energy_above_that_mixture_meV_per_atom": -16}, "notes_on_the_results": {"notes": ["The lowest orders that were compared lie within 1 meV per magnetic atom of each other, so in this method the crystal would order only below about 10 K, if at all, unless other pairs of spins couple more strongly.", "Through its 4 O, each Na shares corners with 4 Na (Na–O–Na 91 to 97°), 4 Mn and 4 Ge. Through its 4 O, Mn shares corners with 8 Na and 4 Ge. Through its 4 O, Ge shares corners with 8 Na and 4 Mn.", "The relaxed crystal is itself among the listed phases, one from our own calculations.", "Occupations of the d shells' natural orbitals, out of 1 for each spin, with U = 1.7 eV on Mn: Mn, majority 1.00 × 2, 0.99 × 3 and minority 0.08, 0.07 × 2, 0.04, 0.03."]}, "run_times": {"relaxation_and_ground_state": ["r²SCAN+U single point, 5 runs (16 atoms, spin-polarised): from 13 s to 20 s (both of those: 48 k-points, light settings) on 4 vCPUs (AMD EPYC), summing to 80 s.", "r²SCAN+U single point, 14 runs (spin-polarised): from 9 s (16 atoms, 48 k-points, light settings) to 30 s (32 atoms, 96 k-points) on 16 vCPUs (AMD EPYC), summing to 3.4 min.", "r²SCAN+U relaxation (16 atoms, 48 k-points, spin-polarised, 5 steps): 18 s on 16 vCPUs (AMD EPYC).", "r²SCAN+U single point with band energies, 2 runs (32 atoms, 96 k-points, spin-polarised): 32 s (bands at 5 k-points) and 74 s (bands at 44 k-points) on 16 vCPUs (AMD EPYC).", "Together these used 92 vCPU-minutes."]}}